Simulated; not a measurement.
{"formula": "Zr4CoP", "space_group": "P4/mcc", "property": "electron–phonon coupling and superconductivity", "method": {"name": "An attempt at harmonic phonons and their coupling to the electrons by linear response in r²SCAN, without spin–orbit coupling, and then at the isotropic Eliashberg equations, with an assumed μ* of 0.13, the conventional value (arXiv:cond-mat/9604124), which we take at the phonons' root mean square energy", "program": "dft", "known_error": "In our tests on 39 superconductors it gave 0.3 to 5.5 times the measured transition temperature, and typically 1.3 times, on 20 its λ was typically 1.5 times the value inferred from experiment, and a few metals that hardly superconduct, or don't, got transitions of up to 12 K."}, "notes": ["The DFT code relaxed the crystal again in r²SCAN, where its volume is the same. Linear response gave its harmonic phonons and their coupling to the electrons, on a mesh that stands for a supercell 13 Å wide. The electrons' smearing of 0.4 eV, with which the phonons were calculated, can hide a weak charge-density wave. For the sums over the Fermi surface, the phonons and their coupling were interpolated onto a much denser mesh.", "Spin fluctuations are left out, and if they are strong here they would lower the transition, or remove it.", "The remaining notes are on the crystal's structure and ground state.", "r²SCAN puts the magnetic metals Cr, Fe and Co too low in energy beside many of their compounds, so one that has been made can seem unstable, most of all where that element is among its competing phases."], "caution": "Some of these results are doubtful; see the notes after them.", "values": {"electron_phonon_coupling_lambda": null, "superconducting_temperature_K": null}, "structure": {"cell": {"a": 6.387, "c": 5.46}, "sites": [["Zr", "8m", 0.1592, 0.3307, 0], ["Co", "2a", 0, 0, 0.25], ["P", "2c", 0.5, 0.5, 0.25]], "relaxed_in": "r²SCAN", "starting_structure": "a calculated one from the Materials Project"}, "ground_state": {"method": "r²SCAN", "program": "dft", "energy_above_hull_meV_per_atom": 117, "magnetic_order": "ferrimagnetic", "kind_of_order_is_decided_in_this_method": false}, "notes_on_the_results": {"notes": ["No value is given. The ground state has moments, which a run in PBEsol didn't keep, and this calculation is of the crystal without them.", "Its Fermi surface has features that are too fine for the mesh. There were 2 runs, in which the phonons' mesh, the k-points and the Fermi surface's mesh stood for supercells of the following widths. At 13, 38 and 102 Å, the Fermi surface wasn't well resolved, and λ was 0.63. At 13, 38 and 153 Å, the same happened. No larger mesh was tried, by our limits on a calculation's memory and time. The run's numbers follow all the same. They may be far off.", "Coupling: λ = 0.63, with 0.90 states per eV per atom at r²SCAN's Fermi level. The phonons that couple have a logarithmic mean of 14.7 meV and a root mean square of 17.6 meV, so λ⟨ω²⟩ = 196 meV². That product goes inversely as the mass of the atoms that move, so it weighs light atoms most, and compares the strength of scattering only between crystals of like masses. The highest phonon is 37.1 meV.", "Phonons under 16.3 meV give half of λ. By wavevector, the 44% of the zone that couples most strongly gives half. The three lowest of the 36 branches give 24%. By the atoms that move, Zr gives 0.47, Co gives 0.11 and P gives 0.05.", "Transition: the isotropic Eliashberg equations give 2.9 K with an assumed repulsion of μ* = 0.13 at the phonons' root mean square energy, 4.2 K with 0.10 and 1.9 K with 0.16. McMillan's formula gives 3.2 K, and Allen and Dynes's 3.3 K.", "The anisotropic equations, which let the gap vary over the Fermi surface as it can in a clean crystal, and follow the density of states away from the Fermi level, give 3.3 K. At a quarter of that temperature, the middle 90% of the states at the Fermi level have gaps of 0.41 to 0.58 meV, a spread of 35% of their mean.", "The coupling makes the electrons 1 + λ = 1.63 times as heavy, and with that their heat capacity over the temperature is γ = 20.78 mJ/(mol K²) per formula unit. The bands alone give a plasma energy of E = 2.8 eV and a Fermi speed of v = 0.25 × 10⁶ m/s, in the mean over directions. Without defects, the London penetration depth is then ħc√(1 + λ)/E = 91 nm. Mitrović's fit gives a superconducting gap of Δ = 0.445 meV for the isotropic transition, and so a coherence length of ħv/(πΔ(1 + λ)) = 71.2 nm.", "With an eighth of the points on the mesh for the Fermi surface, λ comes out within 1%, and the transition within 0.1 K. The density of states on the mesh for the Fermi surface is 11% below the converged one, so λ is probably about as much too low. The figure that is given for the states at the Fermi level is the converged one, and not the mesh's. These numbers are from the run at 13, 38 and 153 Å. At q = (0.5, 0, 0) and q = (0.5, 0, 0.5) in the reciprocal axes of the cell that is given, where a distortion would double the primitive cell, the phonons are merely interpolated, so an instability there could be missed.", "The remaining notes are on the crystal's structure and ground state.", "The magnetic order is undecided, since the lowest states are too close to rank with confidence. DFT often gives a metal weak moments that the real one lacks, so this one's may not be real."]}, "run_times": {"this_property": ["r²SCAN single point, 2 runs (12 atoms): 11 s (48 k-points) and 29 s (384 k-points) on 4 vCPUs (AMD EPYC).", "r²SCAN relaxation (12 atoms, 160 k-points, 4 steps): 10 s on 16 vCPUs (AMD EPYC).", "r²SCAN DFPT electron–phonon coupling with its ground state, Boltzmann resistivity and Eliashberg equations, 2 runs (12 atoms, 216 k-points, 8-point q-mesh): 42 min (4,096-point fine k- and q-mesh) and 60 min (13,824-point fine k- and q-mesh) on 60 vCPUs (Intel Xeon).", "Together these used 103 vCPU-hours."]}}